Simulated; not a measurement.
{"formula": "Dy2V2O7", "space_group": "Fd-3m", "property": "infrared spectrum", "method": {"name": "r²SCAN+U (U = 1 eV on V), from the harmonic vibrations at Γ and the Born charges, with those charges from Berry phases, and with the electronic permittivity in HSE06", "program": "our DFT code", "known_error": "In our tests of r²SCAN on 200 measured infrared and Raman lines of 41 crystals, half of the frequencies were within 1.6% and nine in ten within 7%, soft ones worst, but no intensity was compared with a measurement; none of those tests used our PAW files with 4f in the core or was on a magnet."}, "notes": ["In our tests HSE06's electronic permittivity was 5% below the measured one in MnO, and 7 to 25% below PBEsol+U's in four oxides.", "By symmetry, the optical modes are A1g + Eg + 4T2g, seen in Raman spectra alone; 7T1u, seen in infrared spectra alone; and 3A2u + 3Eu + 2T1g + 4T2u, seen in neither.", "Only a few kinds of bond are examined in naming a mode's motion, so it may also stretch others.", "The lines are at their harmonic, transverse frequencies. Stability away from Γ wasn't calculated. Intensities are areas, averaged over directions and for a mole of the formula as it's written. A relative one has the largest as 100, and is null where symmetry forbids the line. Only the main shares of the kinetic energy are given.", "The remaining notes are on the crystal's structure and ground state.", "Dy is calculated as trivalent, with its 4f electrons held in the core, so their moment and levels are left out. Its PAW file is pslibrary's, regenerated with an added f projector that was set by agreement with VASP.", "r²SCAN+U can choose the wrong magnetic order, or give one to a crystal that really has none.", "A U can give moments to a compound with one d electron that really has none, as it does the metal SrVO₃, and VO₂, whose ions really pair."], "caution": "Some of these results are doubtful; see the notes after them.", "values": {"infrared_active_lines": 7, "strongest_line_cm-1": 353, "its_intensity_km_per_mol": 5151, "total_intensity_km_per_mol": 19001, "highest_polar_longitudinal_frequency_cm-1": 733, "lines": [{"frequency_cm-1": 43, "symmetry": "T2u", "relative_intensity": null, "raman_active": false, "kinetic_energy": "Dy 99%"}, {"frequency_cm-1": 69, "symmetry": "T1u", "relative_intensity": 60, "raman_active": false, "kinetic_energy": "V 76%, Dy 17%"}, {"frequency_cm-1": 83, "symmetry": "Eu", "relative_intensity": null, "raman_active": false, "kinetic_energy": "Dy 93%"}, {"frequency_cm-1": 110, "symmetry": "T2u", "relative_intensity": null, "raman_active": false, "kinetic_energy": "V 99%"}, {"frequency_cm-1": 127, "symmetry": "T1u", "relative_intensity": 86, "raman_active": false, "kinetic_energy": "Dy 70%, O 28%"}, {"frequency_cm-1": 161, "symmetry": "T1u", "relative_intensity": 77, "raman_active": false, "kinetic_energy": "O 58%, Dy 39%"}, {"frequency_cm-1": 171, "symmetry": "T1g", "relative_intensity": null, "raman_active": false, "kinetic_energy": "O 100%", "motion": "stretches V–O"}, {"frequency_cm-1": 234, "symmetry": "Eu", "relative_intensity": null, "raman_active": false, "kinetic_energy": "O 66%, V 30%"}, {"frequency_cm-1": 259, "symmetry": "A2u", "relative_intensity": null, "raman_active": false, "kinetic_energy": "Dy 80%"}, {"frequency_cm-1": 290, "symmetry": "T2u", "relative_intensity": null, "raman_active": false, "kinetic_energy": "O 100%"}, {"frequency_cm-1": 315, "symmetry": "T1u", "relative_intensity": 32, "raman_active": false, "kinetic_energy": "O 83%"}, {"frequency_cm-1": 317, "symmetry": "T2g", "relative_intensity": null, "raman_active": true, "kinetic_energy": "O 100%"}, {"frequency_cm-1": 328, "symmetry": "Eg", "relative_intensity": null, "raman_active": true, "kinetic_energy": "O 100%"}, {"frequency_cm-1": 351, "symmetry": "A2u", "relative_intensity": null, "raman_active": false, "kinetic_energy": "V 50%, O 31%, Dy 19%", "motion": "stretches V–O"}, {"frequency_cm-1": 353, "symmetry": "T1u", "relative_intensity": 100, "raman_active": false, "kinetic_energy": "V 59%, O 38%", "motion": "stretches V–O"}, {"frequency_cm-1": 359, "symmetry": "T1g", "relative_intensity": null, "raman_active": false, "kinetic_energy": "O 100%"}, {"frequency_cm-1": 442, "symmetry": "A2u", "relative_intensity": null, "raman_active": false, "kinetic_energy": "O 56%, V 43%"}, {"frequency_cm-1": 455, "symmetry": "T2g", "relative_intensity": null, "raman_active": true, "kinetic_energy": "O 100%"}, {"frequency_cm-1": 459, "symmetry": "T1u", "relative_intensity": 5, "raman_active": false, "kinetic_energy": "O 90%"}, {"frequency_cm-1": 483, "symmetry": "Eu", "relative_intensity": null, "raman_active": false, "kinetic_energy": "V 64%, O 34%", "motion": "stretches V–O"}, {"frequency_cm-1": 524, "symmetry": "A1g", "relative_intensity": null, "raman_active": true, "kinetic_energy": "O 100%"}, {"frequency_cm-1": 542, "symmetry": "T1u", "relative_intensity": 10, "raman_active": false, "kinetic_energy": "O 75%, V 24%", "motion": "stretches V–O"}, {"frequency_cm-1": 589, "symmetry": "T2u", "relative_intensity": null, "raman_active": false, "kinetic_energy": "O 100%", "motion": "stretches V–O"}, {"frequency_cm-1": 605, "symmetry": "T2g", "relative_intensity": null, "raman_active": true, "kinetic_energy": "O 100%"}, {"frequency_cm-1": 746, "symmetry": "T2g", "relative_intensity": null, "raman_active": true, "kinetic_energy": "O 100%", "motion": "stretches V–O"}]}, "structure": {"origin_choice": 2, "cell": {"a": 9.994}, "sites": [["Dy", "16c", 0, 0, 0], ["V", "16d", 0.5, 0.5, 0.5], ["O", "8a", 0.125, 0.125, 0.125], ["O", "48f", 0.4197, 0.125, 0.125]], "relaxed_in": "r²SCAN+U (U = 1 eV on V)", "starting_structure": "a calculated one from the Materials Project"}, "ground_state": {"method": "r²SCAN+U", "program": "our DFT code", "energy_above_hull_meV_per_atom": 46, "magnetic_order_without_4f_moments": "ferromagnetic"}, "notes_on_the_results": {"notes": ["The second strongest line, at 127 cm⁻¹, is 86% as strong as the strongest, so a small error could make them change places.", "The Born charges, as means over directions and each element's atoms, are 3.96 for Dy, 6.54 for V and −3.00 for O. A line's dipole needn't follow from the mean Born charges, since their principal values run from −4.94 to −1.99 for O. A flat surface's strongest phonon polariton, at which the permittivity is −1, lies at 686 cm⁻¹.", "The remaining notes are on the crystal's structure and ground state.", "Learned potentials relaxed some other structures of this formula and put them higher, and DFT didn't calculate them, so one may still be lower."]}, "run_times": {"this_property": ["Our DFT code, r²SCAN+U finite-difference Γ-point phonons with their ground state, 2 runs (22 atoms, spin-polarised): 6.7 min (6×6×6 k-mesh) and 26 min (9×9×9 k-mesh) on 16 vCPUs (AMD EPYC).", "Our DFT code, r²SCAN+U single point with Berry-phase polarisation (22 atoms, 6×6×6 k-mesh, spin-polarised): 28 s on 4 vCPUs (AMD EPYC).", "Our DFT code, r²SCAN+U single point with Berry-phase polarisation, 6 runs (22 atoms, 6×6×6 k-mesh, spin-polarised): 33 s to 1.7 min each on 16 vCPUs (AMD EPYC), summing to 5.0 min.", "Our DFT code, HSE06 single point (22 atoms, 3×3×3 k-mesh, spin-polarised): 72 s on 16 vCPUs (AMD EPYC).", "Our DFT code, HSE06 DFPT permittivity and Born charges with their ground state (22 atoms, 3×3×3 k-mesh, 6×6×6 k-mesh for the field's response in a reduced basis, 2×2×2 k-mesh for the exact exchange in that response, spin-polarised): 12 min on 32 vCPUs (AMD EPYC).", "Together these used 17 vCPU-hours."]}}